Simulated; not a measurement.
{"formula": "La4PtAu", "space_group": "P2_1/m", "property": "magnetic ground state among collinear orders", "method": {"name": "r²SCAN", "program": "dft", "known_error": "On metals with no moment on V to Ni or in an f shell in our tests, it told rightly whether a magnet has a net moment or is an antiferromagnet in 4 of 7, gave moments to 7 of 18 that have no magnetic order, and made weak magnets' moments several times too large. Its competing phases and elements may have used any of our builds. Put on one zero, their energies agreed within 0.13 meV per atom in nine of ten, but about one magnetic run in fifty ended in another state."}, "notes": ["The moments are spins alone, and a site's is that within a sphere whose radius is about 0.4 of its atom's shortest bond.", "A label such as La1 counts that element's sites, in the structure's order.", "The values leave out spin–orbit coupling."], "caution": "Some of these results are doubtful; see the notes after them.", "structure": {"cell": {"a": 6.667, "b": 7.353, "c": 8.121, "beta": 107.91}, "sites": [["La", "2e", 0.0675, 0.25, 0.4012], ["La", "2e", 0.0686, 0.25, 0.8825], ["La", "4f", 0.4945, 0.0018, 0.2596], ["Pt", "2e", 0.7229, 0.25, 0.5554], ["Au", "2e", 0.7192, 0.25, 0.0556]], "relaxed_in": "r²SCAN", "starting_structure": "a calculated one from the Alexandria database"}, "values": {"magnetic_order": "antiferromagnetic", "kind_of_order_is_decided_in_this_method": true, "net_moment_μB_per_formula_unit": 0.0, "site_moments_μB": {"La1": [0.07, -0.07], "La2": [0.08, -0.08]}, "list_of_orders": [{"order": "the ground state's order", "energy_meV_per_magnetic_atom": -9.5}, {"order": "no moments", "energy_meV_per_magnetic_atom": 0}]}, "ground_state": {"method": "r²SCAN", "program": "dft", "energy_above_hull_meV_per_atom": 36}, "notes_on_the_results": {"notes": ["By their coarse meshes of k-points, the list's energies can be several meV off.", "Spins are parallel out to 3.91 Å, and opposed in all of the La1–La1 pairs at 4.22 Å and in all of the La1–La2 pairs at 4.29 Å. The spins form alternating (010) layers, 3.7 Å apart. Only some starts reach its moments, and DFT often gives such a metal moments that the real one lacks, so this one's may not be real.", "This is the lowest state found from ten collinear starts. The list's distances and energies, per magnetic atom, are from rougher runs with fewer k-points, on the structure relaxed from parallel spins. With the two compared states relaxed and with the full k-points, this state lies 9.8 meV per magnetic atom below the state without moments. The atoms that count as magnetic here are half of the La."]}}